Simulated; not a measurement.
{"series": "Responses to fields and strains: GaN with n Sc on cation sites, in a cell of 48 formula units, as a film at -2% strain", "what_changes": "the number n", "about": "These values are gathered from the members' own records, and the series may have further members that aren't given here. A pair of members is compared in the methods that have both. The methods disagree on it if two put it in opposite orders, each by more than any stated margin, and it's otherwise too close to tell if one is within that margin. Signs are counted likewise. A percentage is null where the mean size is within the margin. Agreement between methods doesn't show that they're right.", "quantities": [{"quantity": "the wurtzite phase's static permittivity along c", "methods_and_checks": ["DFT, for one domain at 0 K, from structures that the learned potential PET-MAD proposed. Each functional has its own relaxations. Against measurements, the static permittivity of stress-free cells in r²SCAN+rVV10 had errors of +0 to +1% (2 values) in GaN."], "members": [{"member": "n = 0 (Ga48N48)", "r²SCAN+rVV10": 10.3, "r²SCAN": 10.4, "PBEsol": 10.91, "LDA": 10.45}, {"member": "n = 4 (Ga44Sc4N48)", "r²SCAN+rVV10": 10.7, "r²SCAN": 10.8, "PBEsol": 11.32, "LDA": 10.87}, {"member": "n = 8 (Ga40Sc8N48)", "r²SCAN+rVV10": 11.12, "r²SCAN": 11.22, "PBEsol": 11.74, "LDA": 11.33}, {"member": "n = 12 (Ga36Sc12N48)", "r²SCAN+rVV10": 11.65, "r²SCAN": 11.74, "PBEsol": 12.3, "LDA": 11.91}, {"member": "n = 16 (Ga32Sc16N48)", "r²SCAN+rVV10": 12.07, "r²SCAN": 12.15, "PBEsol": 12.74, "LDA": 12.38}, {"member": "n = 20 (Ga28Sc20N48)", "r²SCAN+rVV10": 12.48, "r²SCAN": 12.54, "PBEsol": 13.19, "LDA": 12.86}, {"member": "n = 24 (Ga24Sc24N48)", "r²SCAN+rVV10": 13.51, "r²SCAN": 13.43, "PBEsol": 14.23, "LDA": 14.13}], "agreement": {"margin": 0.05, "all methods": {"on_each_member's_sign": {"agree": 7, "disagree": 0}, "on_each_pair's_order": {"agree": 21, "disagree": 0}}, "r²SCAN against r²SCAN+rVV10": {"on_each_member's_sign": {"agree": 7, "disagree": 0}, "on_each_pair's_order": {"agree": 21, "disagree": 0}, "mean_difference": 0.0643, "mean_absolute_difference_as_percent_of_the_mean_size": 0.7, "mean_absolute_difference_in_changes_between_members_as_percent_of_their_mean_size": 4.5}, "PBEsol against r²SCAN+rVV10": {"on_each_member's_sign": {"agree": 7, "disagree": 0}, "on_each_pair's_order": {"agree": 21, "disagree": 0}, "mean_difference": 0.657, "mean_absolute_difference_as_percent_of_the_mean_size": 5.6, "mean_absolute_difference_in_changes_between_members_as_percent_of_their_mean_size": 4.0}, "LDA against r²SCAN+rVV10": {"on_each_member's_sign": {"agree": 7, "disagree": 0}, "on_each_pair's_order": {"agree": 21, "disagree": 0}, "mean_difference": 0.3, "mean_absolute_difference_as_percent_of_the_mean_size": 2.6, "mean_absolute_difference_in_changes_between_members_as_percent_of_their_mean_size": 13.6}}}, {"quantity": "the wurtzite phase's e33, in C/m²", "methods_and_checks": ["DFT, for one domain at 0 K, from structures that the learned potential PET-MAD proposed. Each functional has its own relaxations. This quantity wasn't checked against measurements in GaN."], "members": [{"member": "n = 0 (Ga48N48)", "r²SCAN+rVV10": 0.59, "r²SCAN": 0.52, "PBEsol": 0.55, "LDA": 0.62}, {"member": "n = 4 (Ga44Sc4N48)", "r²SCAN+rVV10": 0.66, "r²SCAN": 0.6, "PBEsol": 0.62, "LDA": 0.68}, {"member": "n = 8 (Ga40Sc8N48)", "r²SCAN+rVV10": 0.77, "r²SCAN": 0.71, "PBEsol": 0.72, "LDA": 0.79}, {"member": "n = 12 (Ga36Sc12N48)", "r²SCAN+rVV10": 0.98, "r²SCAN": 0.9, "PBEsol": 0.92, "LDA": 1.01}, {"member": "n = 16 (Ga32Sc16N48)", "r²SCAN+rVV10": 1.1, "r²SCAN": 1.01, "PBEsol": 1.05, "LDA": 1.14}, {"member": "n = 20 (Ga28Sc20N48)", "r²SCAN+rVV10": 1.23, "r²SCAN": 1.14, "PBEsol": 1.19, "LDA": 1.3}, {"member": "n = 24 (Ga24Sc24N48)", "r²SCAN+rVV10": 1.79, "r²SCAN": 1.61, "PBEsol": 1.75, "LDA": 2.0}], "agreement": {"margin": 0.015, "all methods": {"on_each_member's_sign": {"agree": 7, "disagree": 0}, "on_each_pair's_order": {"agree": 21, "disagree": 0}}, "r²SCAN against r²SCAN+rVV10": {"on_each_member's_sign": {"agree": 7, "disagree": 0}, "on_each_pair's_order": {"agree": 21, "disagree": 0}, "mean_difference": -0.09, "mean_absolute_difference_as_percent_of_the_mean_size": 8.8, "mean_absolute_difference_in_changes_between_members_as_percent_of_their_mean_size": 8.7}, "PBEsol against r²SCAN+rVV10": {"on_each_member's_sign": {"agree": 7, "disagree": 0}, "on_each_pair's_order": {"agree": 21, "disagree": 0}, "mean_difference": -0.0457, "mean_absolute_difference_as_percent_of_the_mean_size": 4.5, "mean_absolute_difference_in_changes_between_members_as_percent_of_their_mean_size": 1.8}, "LDA against r²SCAN+rVV10": {"on_each_member's_sign": {"agree": 7, "disagree": 0}, "on_each_pair's_order": {"agree": 21, "disagree": 0}, "mean_difference": 0.06, "mean_absolute_difference_as_percent_of_the_mean_size": 5.9, "mean_absolute_difference_in_changes_between_members_as_percent_of_their_mean_size": 13.4}}}, {"quantity": "the wurtzite phase's d33 with its plane clamped, in pm/V", "methods_and_checks": ["DFT, for one domain at 0 K, from structures that the learned potential PET-MAD proposed. Each functional has its own relaxations. This quantity wasn't checked against measurements in GaN."], "members": [{"member": "n = 0 (Ga48N48)", "r²SCAN+rVV10": 1.31, "r²SCAN": 1.17, "PBEsol": 1.29, "LDA": 1.35}, {"member": "n = 4 (Ga44Sc4N48)", "r²SCAN+rVV10": 1.66, "r²SCAN": 1.52, "PBEsol": 1.63, "LDA": 1.69}, {"member": "n = 8 (Ga40Sc8N48)", "r²SCAN+rVV10": 2.16, "r²SCAN": 2.0, "PBEsol": 2.13, "LDA": 2.2}, {"member": "n = 12 (Ga36Sc12N48)", "r²SCAN+rVV10": 3.09, "r²SCAN": 2.87, "PBEsol": 3.07, "LDA": 3.17}, {"member": "n = 16 (Ga32Sc16N48)", "r²SCAN+rVV10": 3.85, "r²SCAN": 3.55, "PBEsol": 3.86, "LDA": 3.98}, {"member": "n = 20 (Ga28Sc20N48)", "r²SCAN+rVV10": 4.82, "r²SCAN": 4.41, "PBEsol": 4.88, "LDA": 5.11}, {"member": "n = 24 (Ga24Sc24N48)", "r²SCAN+rVV10": 8.81, "r²SCAN": 7.63, "PBEsol": 8.99, "LDA": 10.4}], "agreement": {"margin": 0.05, "all methods": {"on_each_member's_sign": {"agree": 7, "disagree": 0}, "on_each_pair's_order": {"agree": 21, "disagree": 0}}, "r²SCAN against r²SCAN+rVV10": {"on_each_member's_sign": {"agree": 7, "disagree": 0}, "on_each_pair's_order": {"agree": 21, "disagree": 0}, "mean_difference": -0.364, "mean_absolute_difference_as_percent_of_the_mean_size": 9.9, "mean_absolute_difference_in_changes_between_members_as_percent_of_their_mean_size": 12.5}, "PBEsol against r²SCAN+rVV10": {"on_each_member's_sign": {"agree": 7, "disagree": 0}, "on_each_pair's_order": {"agree": 21, "disagree": 0}, "mean_difference": 0.0214, "mean_absolute_difference_as_percent_of_the_mean_size": 1.4, "mean_absolute_difference_in_changes_between_members_as_percent_of_their_mean_size": 2.8}, "LDA against r²SCAN+rVV10": {"on_each_member's_sign": {"agree": 7, "disagree": 0}, "on_each_pair's_order": {"agree": 21, "disagree": 0}, "mean_difference": 0.314, "mean_absolute_difference_as_percent_of_the_mean_size": 8.6, "mean_absolute_difference_in_changes_between_members_as_percent_of_their_mean_size": 17.3}}}, {"quantity": "the wurtzite phase's thickness coupling kt², in %", "methods_and_checks": ["DFT, for one domain at 0 K, from structures that the learned potential PET-MAD proposed. Each functional has its own relaxations. This quantity wasn't checked against measurements in GaN."], "members": [{"member": "n = 0 (Ga48N48)", "r²SCAN+rVV10": 0.8, "r²SCAN": 0.7, "PBEsol": 0.7, "LDA": 0.9}, {"member": "n = 4 (Ga44Sc4N48)", "r²SCAN+rVV10": 1.1, "r²SCAN": 0.9, "PBEsol": 1.0, "LDA": 1.2}, {"member": "n = 8 (Ga40Sc8N48)", "r²SCAN+rVV10": 1.7, "r²SCAN": 1.4, "PBEsol": 1.5, "LDA": 1.7}, {"member": "n = 12 (Ga36Sc12N48)", "r²SCAN+rVV10": 2.8, "r²SCAN": 2.4, "PBEsol": 2.5, "LDA": 2.9}, {"member": "n = 16 (Ga32Sc16N48)", "r²SCAN+rVV10": 3.8, "r²SCAN": 3.2, "PBEsol": 3.5, "LDA": 4.0}, {"member": "n = 20 (Ga28Sc20N48)", "r²SCAN+rVV10": 5.1, "r²SCAN": 4.3, "PBEsol": 4.8, "LDA": 5.5}, {"member": "n = 24 (Ga24Sc24N48)", "r²SCAN+rVV10": 11.7, "r²SCAN": 9.4, "PBEsol": 11.1, "LDA": 14.3}], "agreement": {"margin": 0.15, "all methods": {"on_each_member's_sign": {"agree": 7, "disagree": 0}, "on_each_pair's_order": {"agree": 21, "disagree": 0}}, "r²SCAN against r²SCAN+rVV10": {"on_each_member's_sign": {"agree": 7, "disagree": 0}, "on_each_pair's_order": {"agree": 21, "disagree": 0}, "mean_difference": -0.671, "mean_absolute_difference_as_percent_of_the_mean_size": 17.4, "mean_absolute_difference_in_changes_between_members_as_percent_of_their_mean_size": 18.9}, "PBEsol against r²SCAN+rVV10": {"on_each_member's_sign": {"agree": 7, "disagree": 0}, "on_each_pair's_order": {"agree": 21, "disagree": 0}, "mean_difference": -0.271, "mean_absolute_difference_as_percent_of_the_mean_size": 7.0, "mean_absolute_difference_in_changes_between_members_as_percent_of_their_mean_size": 4.7}, "LDA against r²SCAN+rVV10": {"on_each_member's_sign": {"agree": 7, "disagree": 0}, "on_each_pair's_order": {"agree": 21, "disagree": 0}, "mean_difference": 0.5, "mean_absolute_difference_as_percent_of_the_mean_size": 13.0, "mean_absolute_difference_in_changes_between_members_as_percent_of_their_mean_size": 19.9}}}, {"quantity": "the wurtzite phase's C33, in GPa", "methods_and_checks": ["DFT, for one domain at 0 K, from structures that the learned potential PET-MAD proposed. Each functional has its own relaxations. Against measurements, the stiffness of stress-free cells in r²SCAN+rVV10 had errors of −2 to +5% (5 values) in GaN."], "members": [{"member": "n = 0 (Ga48N48)", "r²SCAN+rVV10": 449.0, "r²SCAN": 443.0, "PBEsol": 425.0, "LDA": 455.0}, {"member": "n = 4 (Ga44Sc4N48)", "r²SCAN+rVV10": 400.0, "r²SCAN": 395.0, "PBEsol": 378.0, "LDA": 404.0}, {"member": "n = 8 (Ga40Sc8N48)", "r²SCAN+rVV10": 357.0, "r²SCAN": 354.0, "PBEsol": 339.0, "LDA": 361.0}, {"member": "n = 12 (Ga36Sc12N48)", "r²SCAN+rVV10": 316.0, "r²SCAN": 315.0, "PBEsol": 301.0, "LDA": 318.0}, {"member": "n = 16 (Ga32Sc16N48)", "r²SCAN+rVV10": 285.0, "r²SCAN": 285.0, "PBEsol": 271.0, "LDA": 285.0}, {"member": "n = 20 (Ga28Sc20N48)", "r²SCAN+rVV10": 256.0, "r²SCAN": 258.0, "PBEsol": 244.0, "LDA": 255.0}, {"member": "n = 24 (Ga24Sc24N48)", "r²SCAN+rVV10": 203.0, "r²SCAN": 211.0, "PBEsol": 194.0, "LDA": 192.0}], "agreement": {"margin": 1.5, "all methods": {"on_each_member's_sign": {"agree": 7, "disagree": 0}, "on_each_pair's_order": {"agree": 21, "disagree": 0}}, "r²SCAN against r²SCAN+rVV10": {"on_each_member's_sign": {"agree": 7, "disagree": 0}, "on_each_pair's_order": {"agree": 21, "disagree": 0}, "mean_difference": -0.714, "mean_absolute_difference_as_percent_of_the_mean_size": 1.1, "mean_absolute_difference_in_changes_between_members_as_percent_of_their_mean_size": 5.4}, "PBEsol against r²SCAN+rVV10": {"on_each_member's_sign": {"agree": 7, "disagree": 0}, "on_each_pair's_order": {"agree": 21, "disagree": 0}, "mean_difference": -16.3, "mean_absolute_difference_as_percent_of_the_mean_size": 5.0, "mean_absolute_difference_in_changes_between_members_as_percent_of_their_mean_size": 6.3}, "LDA against r²SCAN+rVV10": {"on_each_member's_sign": {"agree": 7, "disagree": 0}, "on_each_pair's_order": {"agree": 21, "disagree": 0}, "mean_difference": 0.571, "mean_absolute_difference_as_percent_of_the_mean_size": 1.2, "mean_absolute_difference_in_changes_between_members_as_percent_of_their_mean_size": 5.9}}}]}